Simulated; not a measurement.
{"material": "amorphous SiO₂/largely crystalline HfO₂ with an oxide layer of 50% C and 50% Gd", "family": "dipole layers between amorphous silica and largely crystalline hafnia", "design": {"dopant": "Gd", "codopant": "C", "share": 50}, "added_cations_1e14_per_cm2": {"C": 3.63, "Gd": 3.63}, "method": "Learned potentials made this structure. NEP89 quenched the two films, and PET-MAD relaxed them, and then, with every mass set to 25 u, melted the middle of the stack at 5000 K, held it at 3200 K for 4.5 ps, cooled it to 1400 K in 9 ps and then to 100 K, and relaxed it. r²SCAN in VASP at 420 eV (PAW, Γ point, dipole correction) then relaxed it for up to 12 steps, towards 0.12 eV/Å. Atoms tagged 0 stayed where the potentials put them, and those tagged 2 moved as one body. A threshold shift is the vacuum step of a blank, which is the same stack with a layer of HfO₂, less this stack's. The learned potential is poor for open 4f shells, so it melted Y in place of Gd, and only the DFT relaxation tells the two apart. There Gd is trivalent, with its 4f electrons held in the core, so their levels are left out of the gap. In trials with C alone, no chain of bonds joined the silica to the hafnia in 12 of 16 cells. The shift of such a cell is that of two separate faces with the oxide between them, and not of a bonded gate stack. About half of the carbon was free CO₂. Our DFT code has no PAW file of Eu, Gd or Yb with 4f in the core, so VASP calculated these cells. The undoped ones are our DFT code's.", "check_against_measurements": "This method missed its check: for six elements, differences between mean shifts were 0.32 V off, where 0.25 was allowed and predicting no change gives 0.44. That supports a large change's direction, and not its size. The other quantities are unchecked. No measured shift was compared for C. Measured with Gd alone, in other stacks: about −0.35 V from a cap of unknown dose, though +0.11 V without the gate's silicon overlayer (Caraveo-Frescas et al., Applied Physics Letters, 2012).", "limits": "There is no silicon channel, gate metal or fixed charge, and the layer was put at the interface by hand. The potentials have no explicit long-range electrostatics. PET-MAD's energies favour large dipoles more than r²SCAN's do, so it probably exaggerates differences between layers. The slab's free faces can set its gap. The melt's height is fixed by an assumed volume for each oxide, which the added thickness mostly repeats.", "note": "This is one small glass. Its step scatters from glass to glass by 0.6 to 1.2 V, depending on the layer, so only the mean of many is a prediction. A state's shares are of its weight inside VASP's PAW spheres, and another division would give other shares.", "zero_of_the_shifts": "The blank only adds HfO₂ to HfO₂, which should shift nothing, yet its vacuum step lies 0.26 ± 0.05 V from that of the stack with no layer, for an unknown cause. So the zero of these shifts is unsure by about that much, and those from the blank were mostly more negative than the measured ones.", "threshold_shift_of_all_cells_V": {"mean": -0.53, "standard_error": 0.09, "cells": 125, "mean_from_the_stack_with_no_layer": -0.276}, "r2SCAN": {"vacuum_step_hafnia_less_silica_eV": -0.75, "slab_gap_eV": 4.335, "highest_filled_state_shares": {"Si": 0.0, "O": 0.92, "Hf": 0.05, "C": 0.0, "Gd": 0.04}, "lowest_empty_state_shares": {"Si": 0.0, "O": 0.14, "Hf": 0.85, "C": 0.0, "Gd": 0.0}, "threshold_shift_V": -1.182, "largest_force_left_eV_per_angstrom": 0.522, "dopants": {"C": {"effective_coordination_number": 2.65, "oxygen_bond_angstrom": 1.253, "share_of_its_oxygens_on_Si": 0.18, "share_of_its_oxygens_on_Hf": 0.18}, "Gd": {"effective_coordination_number": 5.41, "oxygen_bond_angstrom": 2.306, "share_of_its_oxygens_on_Si": 0.3, "share_of_its_oxygens_on_Hf": 0.45}}, "Si_O_Si_bridges": 45, "oxygens_on_one_Si": 6, "O_O_bonds": 0}, "structure_from_the_learned_potentials": {"cell_angstrom": [10.5, 10.5, 30.0], "elements": "Si O O O O Si Si O O O Si O Si O O Si Si O Si Si O O O O O O O Si O O Si O O O O O O O Si O Si Si O O Si O Si O O O O Si O O O O Si O O O Si O O Si O O Si O O Si Si Si O Hf Hf O O O O O O O O Hf O Hf O O O O O Hf O Hf O Hf O O O O O Hf Hf O O Hf Hf O O O O O Hf Hf O O O O Hf Hf O O O O Hf Hf O O O O Hf Hf O O Hf Hf O Hf Hf O O O Hf O O O O C Gd Gd O C O C O O Gd O O O Gd C O O O O", "tags": "0000010110110111001010101011001011000011011001010110110111100001101001002212221211111122212121211221211122121112221111221221121112222221122122111111111111111111111111", "positions_angstrom": [[2.89, 8.423, 5.948], [7.888, 6.806, 6.296], [8.286, 2.009, 7.274], [9.665, 8.575, 5.8], [4.387, 8.602, 5.372], [9.225, 2.081, 12.698], [6.776, 9.222, 8.829], [4.11, 3.257, 10.047], [0.382, 5.009, 13.1], [8.072, 8.752, 7.965], [10.185, 8.678, 11.431], [10.424, 5.052, 10.487], [1.938, 3.24, 7.015], [6.379, 7.941, 9.771], [3.621, 1.142, 18.548], [9.311, 6.119, 9.974], [1.843, 8.073, 8.489], [3.144, 2.26, 6.535], [7.989, 7.76, 13.455], [1.388, 6.0, 6.489], [6.997, 10.368, 9.995], [4.971, 0.527, 5.782], [1.033, 8.32, 12.265], [1.742, 9.541, 5.59], [7.964, 6.072, 10.819], [8.966, 5.626, 8.484], [9.994, 7.592, 10.21], [9.405, 4.835, 13.855], [0.643, 9.047, 7.948], [0.4, 2.81, 6.71], [0.313, 1.101, 10.297], [2.182, 4.626, 6.252], [3.653, 8.061, 12.446], [10.127, 1.55, 13.902], [7.006, 9.18, 5.537], [5.868, 2.868, 6.227], [1.496, 6.551, 8.021], [10.315, 5.756, 6.192], [2.345, 7.732, 11.557], [5.366, 5.818, 11.015], [8.16, 8.385, 6.371], [6.72, 0.775, 11.346], [7.975, 1.063, 12.302], [10.125, 0.452, 6.32], [8.85, 5.644, 6.86], [1.934, 1.424, 10.22], [0.329, 9.528, 6.41], [2.348, 8.216, 10.013], [4.987, 1.571, 8.286], [8.667, 3.618, 12.986], [2.206, 6.1, 11.57], [9.874, 1.693, 7.292], [10.442, 10.112, 10.756], [5.433, 0.242, 12.277], [2.157, 7.042, 5.512], [6.678, 7.58, 12.485], [6.547, 6.878, 11.003], [2.05, 3.721, 11.372], [7.687, 8.633, 14.772], [5.635, 9.435, 7.702], [4.702, 1.822, 6.694], [6.578, 3.609, 8.588], [3.113, 8.473, 7.565], [1.015, 4.965, 11.643], [10.108, 2.149, 11.3], [1.97, 3.516, 8.6], [2.509, 2.922, 10.008], [10.328, 1.296, 8.776], [8.047, 4.34, 6.396], [5.503, 2.675, 9.388], [7.188, 3.207, 7.118], [5.518, 9.542, 6.089], [3.504, 2.077, 22.8], [0.003, 0.607, 24.193], [3.234, 4.799, 20.484], [6.999, 2.077, 22.805], [5.248, 4.564, 24.57], [5.254, 7.005, 24.621], [8.53, 6.828, 17.219], [5.255, 9.814, 24.566], [10.352, 3.138, 18.88], [8.691, 8.549, 20.988], [10.387, 8.532, 18.9], [0.068, 9.727, 20.445], [6.48, 4.762, 16.024], [0.012, 4.489, 20.465], [0.0, 4.605, 22.613], [10.498, 7.328, 22.808], [0.008, 9.856, 22.609], [5.312, 8.891, 20.935], [1.756, 9.811, 24.564], [6.716, 6.281, 17.161], [3.501, 4.605, 22.614], [7.119, 4.661, 20.411], [0.001, 2.079, 22.807], [3.579, 8.357, 20.164], [8.968, 5.784, 20.228], [3.502, 7.326, 22.81], [8.749, 4.564, 24.568], [8.659, 3.324, 20.95], [7.006, 7.324, 22.802], [1.85, 2.214, 18.814], [8.759, 7.498, 19.082], [1.781, 8.614, 20.98], [1.756, 1.753, 24.616], [3.504, 0.607, 24.191], [5.131, 2.458, 18.8], [8.747, 7.009, 24.628], [6.658, 6.109, 19.119], [5.692, 0.659, 14.5], [5.163, 3.434, 13.592], [3.508, 9.851, 22.61], [7.002, 5.858, 24.197], [8.75, 3.194, 23.095], [6.466, 1.079, 19.526], [5.205, 7.621, 16.954], [4.017, 6.43, 13.963], [1.746, 3.269, 20.929], [7.0, 0.609, 24.196], [8.751, 8.444, 23.093], [7.1, 3.44, 18.769], [1.749, 4.561, 24.569], [8.755, 9.817, 24.561], [1.484, 5.683, 20.045], [6.191, 3.038, 15.178], [1.751, 8.442, 23.092], [5.11, 2.293, 16.733], [8.877, 0.507, 20.413], [5.182, 9.828, 16.824], [5.249, 1.757, 24.623], [5.25, 3.196, 23.095], [5.254, 8.442, 23.094], [1.745, 7.003, 24.622], [7.002, 9.854, 22.612], [10.497, 5.857, 24.198], [7.084, 9.872, 20.427], [1.109, 0.653, 19.674], [1.752, 3.195, 23.093], [3.498, 5.856, 24.2], [5.259, 3.669, 20.751], [8.749, 1.757, 24.622], [7.003, 4.602, 22.614], [8.557, 1.99, 19.136], [7.332, 8.903, 18.725], [1.644, 1.972, 16.828], [3.684, 0.726, 13.623], [3.761, 8.791, 18.165], [4.742, 8.736, 17.322], [9.987, 2.312, 15.904], [7.344, 10.38, 15.988], [1.511, 9.708, 16.267], [3.734, 7.658, 13.815], [3.429, 3.693, 18.834], [4.899, 0.555, 13.482], [0.774, 7.536, 15.949], [3.539, 8.502, 14.669], [4.191, 4.836, 12.387], [6.254, 2.171, 10.699], [9.007, 8.623, 12.494], [9.667, 4.324, 15.336], [3.454, 0.833, 16.235], [1.157, 8.604, 16.102], [7.789, 1.914, 15.294], [8.827, 1.026, 17.447], [4.073, 6.534, 20.123], [8.617, 6.266, 13.762]]}, "structure_after_r2SCAN": {"cell_angstrom": [10.5, 10.5, 30.0], "elements": "Si O O O O Si Si O O O Si O Si O O Si Si O Si Si O O O O O O O Si O O Si O O O O O O O Si O Si Si O O Si O Si O O O O Si O O O O Si O O O Si O O Si O O Si O O Si Si Si O Hf Hf O O O O O O O O Hf O Hf O O O O O Hf O Hf O Hf O O O O O Hf Hf O O Hf Hf O O O O O Hf Hf O O O O Hf Hf O O O O Hf Hf O O O O Hf Hf O O Hf Hf O Hf Hf O O O Hf O O O O C Gd Gd O C O C O O Gd O O O Gd C O O O O", "tags": "0000010110110111001010101011001011000011011001010110110111100001101001002212221211111122212121211221211122121112221111221221121112222221122122111111111111111111111111", "positions_angstrom": [[2.89, 8.423, 5.948], [7.888, 6.806, 6.296], [8.286, 2.009, 7.274], [9.665, 8.575, 5.8], [4.387, 8.602, 5.372], [9.237, 2.015, 12.597], [6.776, 9.222, 8.829], [4.102, 3.197, 10.059], [0.383, 4.88, 13.069], [8.072, 8.752, 7.965], [10.05, 8.704, 11.508], [10.415, 5.139, 10.486], [1.938, 3.24, 7.015], [6.356, 7.966, 9.781], [3.819, 0.827, 18.227], [9.244, 6.135, 9.98], [1.843, 8.073, 8.489], [3.144, 2.26, 6.535], [7.895, 7.529, 13.419], [1.388, 6.0, 6.489], [7.115, 10.398, 9.881], [4.971, 0.527, 5.782], [0.93, 8.299, 12.275], [1.742, 9.541, 5.59], [7.857, 5.975, 10.749], [8.966, 5.626, 8.484], [9.796, 7.653, 10.27], [9.425, 4.68, 13.835], [0.643, 9.047, 7.948], [0.4, 2.81, 6.71], [0.276, 1.097, 10.297], [2.182, 4.626, 6.252], [3.589, 8.177, 12.357], [10.282, 1.439, 13.64], [7.006, 9.18, 5.537], [5.868, 2.868, 6.227], [1.496, 6.551, 8.021], [10.315, 5.756, 6.192], [2.255, 7.752, 11.552], [5.238, 5.791, 10.87], [8.16, 8.385, 6.371], [6.789, 0.754, 11.226], [8.005, 0.985, 12.228], [10.125, 0.452, 6.32], [8.85, 5.644, 6.86], [1.907, 1.397, 10.228], [0.329, 9.528, 6.41], [2.267, 8.242, 10.02], [4.987, 1.571, 8.286], [8.605, 3.494, 12.992], [2.169, 6.125, 11.596], [9.874, 1.693, 7.292], [10.335, 10.145, 10.84], [5.479, 0.096, 11.977], [2.157, 7.042, 5.512], [6.607, 7.426, 12.43], [6.458, 6.804, 10.918], [2.046, 3.735, 11.327], [7.418, 8.035, 14.897], [5.635, 9.435, 7.702], [4.702, 1.822, 6.694], [6.578, 3.609, 8.588], [3.113, 8.473, 7.565], [1.009, 4.966, 11.622], [10.039, 2.232, 11.17], [1.97, 3.516, 8.6], [2.496, 2.889, 9.997], [10.328, 1.296, 8.776], [8.047, 4.34, 6.396], [5.51, 2.674, 9.383], [7.188, 3.207, 7.118], [5.518, 9.542, 6.089], [3.652, 1.748, 22.113], [0.151, 0.277, 23.506], [3.407, 4.516, 19.819], [7.147, 1.747, 22.118], [5.397, 4.235, 23.883], [5.402, 6.676, 23.934], [8.931, 6.488, 16.609], [5.403, 9.484, 23.879], [10.521, 2.829, 18.248], [8.82, 8.194, 20.301], [10.576, 8.254, 18.246], [0.203, 9.423, 19.803], [6.694, 4.655, 15.454], [0.197, 4.185, 19.8], [0.148, 4.275, 21.926], [10.646, 6.998, 22.121], [0.157, 9.526, 21.922], [5.49, 8.565, 20.242], [1.904, 9.481, 23.877], [7.039, 6.306, 16.351], [3.649, 4.276, 21.928], [7.296, 4.437, 19.682], [0.15, 1.75, 22.12], [3.696, 8.017, 19.624], [9.158, 5.459, 19.594], [3.65, 6.996, 22.124], [8.898, 4.235, 23.882], [8.832, 3.049, 20.309], [7.154, 6.994, 22.115], [2.088, 1.887, 18.314], [9.013, 7.136, 18.426], [1.878, 8.283, 20.338], [1.904, 1.423, 23.93], [3.652, 0.277, 23.504], [5.301, 2.157, 18.279], [8.896, 6.679, 23.941], [6.966, 5.862, 18.331], [5.694, 0.388, 14.206], [5.32, 3.199, 13.279], [3.656, 9.521, 21.923], [7.15, 5.528, 23.51], [8.898, 2.865, 22.408], [6.724, 0.676, 18.722], [5.202, 7.251, 16.619], [4.043, 6.492, 13.786], [1.916, 2.969, 20.27], [7.149, 0.279, 23.509], [8.899, 8.115, 22.406], [7.287, 3.106, 18.194], [1.897, 4.231, 23.882], [8.904, 9.488, 23.874], [1.663, 5.387, 19.405], [6.409, 2.823, 14.843], [1.899, 8.112, 22.406], [5.23, 2.042, 16.264], [8.976, 0.173, 19.943], [5.266, 9.483, 16.536], [5.398, 1.428, 23.936], [5.399, 2.867, 22.408], [5.403, 8.113, 22.407], [1.894, 6.673, 23.936], [7.15, 9.524, 21.925], [10.645, 5.527, 23.512], [7.252, 9.495, 19.753], [1.208, 0.393, 19.155], [1.9, 2.865, 22.406], [3.647, 5.526, 23.513], [5.439, 3.355, 20.109], [8.898, 1.428, 23.935], [7.151, 4.272, 21.927], [8.729, 1.67, 18.691], [7.59, 8.598, 17.967], [1.897, 1.638, 16.354], [3.708, 0.639, 13.259], [3.657, 8.462, 17.648], [4.741, 8.374, 16.916], [10.206, 2.063, 15.716], [7.466, 10.084, 16.055], [1.42, 9.428, 15.811], [3.792, 7.725, 13.667], [3.613, 3.398, 18.206], [4.93, 0.398, 13.168], [1.154, 7.121, 15.548], [3.703, 8.58, 14.56], [4.196, 4.702, 12.339], [6.322, 2.171, 10.649], [8.903, 8.585, 12.636], [9.743, 4.135, 15.277], [3.623, 0.405, 15.677], [1.29, 8.261, 15.7], [7.909, 1.603, 15.134], [9.18, 0.596, 17.118], [4.298, 6.219, 19.539], [8.616, 6.081, 13.613]]}, "run_times": ["melt and quench of 2 cells with the learned potential PET-MAD, 64 runs (166 atoms): 3,452 to 7,091 s each on 4 vCPUs (AMD EPYC).", "r²SCAN relaxation in VASP, 126 runs (166 atoms): 1,033 to 8,499 s each on 16 vCPUs (AMD EPYC, Intel Xeon).", "HSE06 single point in VASP, 4 runs (166 atoms): 1,476 to 3,916 s each on 16 vCPUs (AMD EPYC)."]}